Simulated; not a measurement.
{"material": "amorphous In₅₀Sn₅₀ oxide", "family": "amorphous oxide semiconductors", "design": {"base": "In", "second": "Sn", "second_percent": 50, "third": null, "third_percent": 0, "fourth": null, "fourth_percent": 0}, "nominal_atomic_percent": {"In": 18.18, "O": 63.64, "Sn": 18.18}, "method": "One cell of this glass, which learned potentials quenched from the melt and DFT then relaxed. One cell's values scatter about the glass's. Springs kept the hot anions from pairing. So fast a quench leaves more disorder than a real glass has, and the composition may really crystallise or unmix. VASP then calculated the cells in r²SCAN+rVV10 at one k-point, without spin. A cell counts as relaxed if no force is over 0.15 eV/Å. A learned potential proposes how the ions follow a strain or a field, and directions in which it slides are pinned. That can leave one cell's modulus a fifth too high. The moduli are Voigt's averages, an upper bound. Neighbours are counted within 1.32 times the cation's usual distance to its three nearest anions, and their means are over the cations. The mean bond length averages each kind of bond's median. The formation energy is from the elements' crystals and molecules, whose runs had their own cutoff and k-meshes, with no correction. The electrons' responses are plain r²SCAN's. The spectrum is of independent electrons on a finer mesh, with the empty bands raised by HSE06's shift. Tauc's line is fitted where α is 30,000 to 200,000 per cm, and no gap is given where it ends well below the cells' lowest transitions. The index is at 633 nm, from ε∞ in a finite field, with that spectrum's dispersion.", "check_against_measurements": {"summary": "Against measurements on dense films and bulk glasses of oxides and oxynitrides, this method's mean error, and its root-mean-square error in a change, were: density 1% low and 5% (45 cases); Young's modulus 18% low and 21% (29 cases); index 1% high and 3% (34 cases); dielectric constant κ 3% low and 37% (76 cases); Tauc gap 13% low and 23% (31 cases, and 1 with no value). Over amorphous materials of all sorts, they were 1% high and 2% for 50 bond lengths, and 1% high and 13% for 53 coordination numbers. No formation energy or thermal conductivity was compared.", "properties": {"density": {"bar": "met", "least_change_taken_as_resolved": "12%"}, "Young's modulus": {"bar": "missed, with an error in a change of 21% (23% among films), against a bar of 11% and 64% for predicting no change", "least_change_taken_as_resolved": "26%"}, "refractive index": {"bar": "missed, with an error in a change of 4.1% among films, against a bar of 3.5% and 19% for predicting no change", "least_change_taken_as_resolved": "7%"}, "dielectric constant κ": {"bar": "missed, with an error in a change of 37% (45% among films), against a bar of 15% and 90% for predicting no change", "least_change_taken_as_resolved": "57%"}, "mean bond length": {"bar": "missed, with an error in a change of 2.7% among films, against a bar of 2% and 22% for predicting no change", "least_change_taken_as_resolved": "4%"}, "mean coordination number": {"bar": "missed, with an error in a change of 13% (15% among films), against a bar of 10% and 69% for predicting no change", "least_change_taken_as_resolved": "17%"}}}, "atoms_in_the_cell": {"In": 18, "O": 63, "Sn": 18}, "density_g_per_cm3": 6.669, "youngs_modulus_gpa": 104.197, "mean_coordination": 5.722, "mean_bond_length_angstrom": 2.105, "formation_energy_ev_per_atom": -1.753, "bulk_modulus_gpa": 97.724, "shear_modulus_gpa": 39.4, "failures": [], "structure_from_the_learned_potential": {"cubic_cell_side_angstrom": 10.926, "positions_angstrom": {"In": [[2.728, 3.61, 4.329], [5.208, 1.669, 4.71], [10.033, 10.528, 2.674], [4.853, 9.798, 2.245], [7.968, 3.691, 6.543], [10.144, 2.619, 0.614], [6.839, 6.719, 7.727], [10.214, 2.723, 4.137], [10.406, 10.615, 5.747], [6.778, 0.795, 7.587], [9.885, 5.53, 9.301], [10.127, 5.549, 1.568], [4.488, 3.782, 1.38], [5.16, 6.63, 10.903], [2.68, 1.3, 7.219], [10.84, 8.359, 0.582], [2.27, 7.203, 9.094], [0.924, 0.072, 10.076]], "O": [[6.579, 2.243, 6.132], [3.978, 8.015, 8.45], [8.785, 10.758, 4.365], [3.295, 8.293, 2.782], [0.741, 6.944, 1.879], [2.681, 0.334, 9.066], [8.586, 8.067, 4.724], [9.081, 9.64, 10.098], [5.135, 4.032, 4.361], [3.736, 2.633, 10.684], [1.296, 2.815, 8.131], [8.315, 3.55, 4.44], [4.473, 2.299, 8.13], [3.753, 8.001, 5.463], [8.917, 8.785, 1.826], [6.558, 3.261, 1.907], [8.698, 4.092, 10.617], [6.323, 8.404, 6.647], [3.695, 0.051, 0.805], [10.425, 3.724, 2.326], [0.75, 6.081, 8.218], [8.011, 5.755, 6.224], [0.234, 4.381, 10.552], [9.908, 4.077, 7.633], [0.029, 0.041, 7.869], [0.565, 9.601, 4.221], [0.121, 5.839, 5.427], [5.81, 0.763, 2.987], [0.653, 10.242, 1.15], [0.91, 3.323, 5.244], [5.362, 10.613, 8.636], [6.362, 7.795, 1.343], [6.256, 6.371, 4.103], [3.155, 7.299, 0.089], [3.258, 10.798, 3.446], [3.375, 2.508, 2.692], [8.085, 2.261, 8.384], [6.564, 4.461, 8.15], [2.959, 4.624, 6.377], [6.353, 9.129, 3.657], [0.468, 1.204, 3.181], [3.349, 1.966, 5.446], [8.919, 1.203, 1.674], [9.854, 1.736, 6.086], [5.558, 4.62, 10.544], [10.184, 1.372, 9.91], [3.104, 5.004, 9.167], [2.817, 10.212, 6.35], [8.285, 5.831, 2.584], [6.472, 10.32, 0.756], [0.675, 8.777, 9.547], [10.62, 8.639, 6.587], [6.648, 7.508, 9.682], [9.518, 6.831, 10.918], [5.09, 5.896, 6.821], [6.305, 1.736, 10.539], [9.029, 7.227, 8.105], [5.662, 10.73, 5.896], [1.326, 1.896, 0.461], [4.716, 5.799, 1.913], [8.363, 10.239, 7.109], [2.466, 4.622, 1.154], [2.811, 5.686, 3.876]], "Sn": [[9.847, 9.171, 8.339], [2.745, 6.489, 1.947], [6.92, 4.539, 3.447], [2.22, 0.966, 2.078], [4.414, 4.286, 7.821], [2.498, 9.26, 4.466], [4.396, 0.885, 9.982], [2.064, 3.673, 10.348], [7.024, 3.486, 9.842], [7.508, 7.627, 3.026], [7.586, 8.757, 0.079], [9.616, 6.951, 6.049], [7.336, 9.644, 5.345], [10.194, 2.026, 8.052], [4.514, 9.272, 7.063], [6.974, 1.241, 1.506], [4.442, 6.138, 4.956], [0.95, 4.609, 6.804]]}}, "structure_relaxed_by_dft": {"cubic_cell_side_angstrom": 10.907, "positions_angstrom": {"In": [[2.701, 3.598, 4.316], [5.175, 1.651, 4.688], [10.019, 10.504, 2.671], [4.857, 9.768, 2.241], [7.952, 3.682, 6.521], [10.137, 2.611, 0.618], [6.824, 6.7, 7.708], [10.183, 2.716, 4.126], [10.404, 10.612, 5.726], [6.745, 0.813, 7.576], [9.86, 5.527, 9.282], [10.1, 5.54, 1.561], [4.482, 3.776, 1.392], [5.147, 6.628, 10.881], [2.652, 1.289, 7.211], [10.834, 8.349, 0.578], [2.271, 7.188, 9.077], [0.92, 0.072, 10.054]], "O": [[6.522, 2.274, 6.128], [3.991, 7.987, 8.442], [8.77, 10.752, 4.36], [3.29, 8.281, 2.778], [0.731, 6.933, 1.88], [2.678, 0.332, 9.056], [8.584, 8.061, 4.708], [9.077, 9.634, 10.077], [5.104, 4.031, 4.327], [3.738, 2.622, 10.675], [1.292, 2.815, 8.135], [8.29, 3.54, 4.421], [4.476, 2.279, 8.124], [3.748, 7.977, 5.461], [8.91, 8.773, 1.824], [6.556, 3.245, 1.903], [8.685, 4.089, 10.608], [6.321, 8.389, 6.632], [3.694, 0.031, 0.805], [10.413, 3.72, 2.329], [0.747, 6.078, 8.206], [8.004, 5.742, 6.202], [0.235, 4.382, 10.531], [9.886, 4.076, 7.626], [0.052, 0.059, 7.844], [0.565, 9.571, 4.2], [0.124, 5.831, 5.414], [5.814, 0.748, 2.977], [0.676, 10.232, 1.156], [0.891, 3.306, 5.246], [5.353, 10.578, 8.627], [6.354, 7.78, 1.343], [6.254, 6.365, 4.1], [3.134, 7.284, 0.09], [3.264, 10.781, 3.458], [3.367, 2.487, 2.69], [8.066, 2.258, 8.376], [6.557, 4.463, 8.148], [2.944, 4.614, 6.366], [6.336, 9.109, 3.662], [0.472, 1.198, 3.191], [3.334, 1.973, 5.455], [8.914, 1.2, 1.684], [9.809, 1.744, 6.076], [5.557, 4.621, 10.551], [10.151, 1.363, 9.896], [3.115, 4.995, 9.142], [2.804, 10.186, 6.346], [8.264, 5.818, 2.565], [6.479, 10.298, 0.74], [0.676, 8.763, 9.52], [10.615, 8.636, 6.562], [6.641, 7.501, 9.658], [9.491, 6.834, 10.895], [5.092, 5.865, 6.779], [6.294, 1.729, 10.519], [9.015, 7.228, 8.088], [5.644, 10.717, 5.883], [1.323, 1.892, 0.458], [4.703, 5.8, 1.923], [8.35, 10.234, 7.109], [2.459, 4.613, 1.151], [2.778, 5.68, 3.872]], "Sn": [[9.834, 9.164, 8.314], [2.731, 6.478, 1.948], [6.901, 4.533, 3.432], [2.213, 0.943, 2.072], [4.41, 4.261, 7.786], [2.498, 9.238, 4.463], [4.391, 0.87, 9.968], [2.068, 3.664, 10.324], [7.01, 3.485, 9.835], [7.498, 7.615, 3.022], [7.591, 8.729, 0.076], [9.603, 6.947, 6.037], [7.328, 9.636, 5.34], [10.166, 2.025, 8.041], [4.513, 9.255, 7.055], [6.97, 1.232, 1.495], [4.433, 6.123, 4.922], [0.942, 4.604, 6.797]]}}, "run_times": ["melt and quench on the learned potential PET-MAD-S 1.6 (99 atoms): 2,568 s on 16 vCPUs (Intel Xeon).", "r²SCAN+rVV10 relaxation in VASP, 6 runs (99 atoms): 443 to 824 s each on 16 vCPUs (AMD EPYC, Intel Xeon).", "r²SCAN response to a field in VASP, 4 runs (99 atoms): 1,571 to 3,548 s each on 16 vCPUs (AMD EPYC, Intel Xeon).", "r²SCAN+rVV10 force constants in VASP, 4 runs (99 atoms): 735 to 1,590 s each on 16 vCPUs (AMD EPYC, Intel Xeon).", "r²SCAN+rVV10 elastic constants in VASP, 6 runs (99 atoms): 1,130 to 2,196 s each on 16 vCPUs (AMD EPYC, Intel Xeon).", "HSE06 levels in VASP, 4 runs (99 atoms): 212 to 266 s each on 16 vCPUs (AMD EPYC, Intel Xeon).", "r²SCAN optical spectrum in VASP, 4 runs (99 atoms): 1,268 to 2,142 s each on 16 vCPUs (AMD EPYC, Intel Xeon).", "melt and quench on the learned potential PET-MAD-S 1.6 (with VASP's single points, to correct its pressure), 5 runs (99 atoms): 3,152 to 8,087 s each on 16 vCPUs (AMD EPYC)."]}